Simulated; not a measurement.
{"formula": "ScPTe", "space_group": "Pnma", "property": "band gap", "method": {"name": "HSE06, without phonons or spin–orbit coupling, but for the values that name the coupling", "program": "dft", "known_error": "In our tests on 27 semiconductors to which it gave under 1 eV, HSE06 missed the measured gap by 0.2 eV on average."}, "notes": ["The change that spin–orbit coupling makes to the gap is from HSE06 made self-consistent with it.", "Coordinates of k are in the reciprocal axes of the conventional cell."], "caution": "Some of these results are doubtful; see the notes after them.", "structure": {"cell": {"a": 7.11, "b": 3.803, "c": 9.414}, "sites": [["Sc", "4c", 0.2408, 0.25, 0.1568], ["P", "4c", 0.089, 0.25, 0.4622], ["Te", "4c", 0.0809, 0.25, 0.8522]], "relaxed_in": "r²SCAN", "starting_structure": "a calculated one from the Alexandria database"}, "values": {"band_gap_eV": 0.1, "gap_type": "direct", "valence_top_at": "zone-boundary point k = (0.5, 0, 0.5)", "conduction_bottom_at": "zone-boundary point k = (0.5, 0, 0.5)", "least_direct_gap_eV": 0.1, "band_gap_with_spin_orbit_eV": 0.08, "least_direct_gap_with_spin_orbit_eV": 0.08}, "ground_state": {"method": "r²SCAN", "program": "dft", "energy_above_hull_meV_per_atom": 97, "band_gap_eV": 0.0, "band_gap_with_spin_orbit_eV": 0.0, "magnetic_order": "none"}, "notes_on_the_results": {"notes": ["In so narrow a gap the coupling may have inverted the bands, which this calculation doesn't check.", "The remaining notes are on the crystal's structure and ground state.", "The ground state's bands, in r²SCAN, touch or overlap only slightly, and that functional can close a real gap."]}, "run_times": {"this_property": ["HSE06 single point with band energies, 16 runs (12 atoms): from 12 s (20 k-points, bands at 5 k-points) to 59 s (45 k-points, bands at 7 k-points) on 16 vCPUs, summing to 8.9 min.", "HSE06+SOC single point with band energies, 7 runs (12 atoms, 45 k-points): from 1.7 min (bands at 2 k-points) to 2.6 min (bands at 12 k-points) on 32 vCPUs (Intel Xeon), summing to 16 min.", "Together these used 11 vCPU-hours."]}}